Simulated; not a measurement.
{"formula": "Ba3GeN", "space_group": "C2/m", "property": "Bader charges", "method": {"name": "r²SCAN+rVV10, with Bader's analysis of the density", "program": "our DFT code", "known_error": "In our tests on over 100 crystals, our DFT code's and VASP's mean charges of an element differed by 0.01 e in the median, and by about 0.3 e at most, in perchlorates, where our DFT code's match a calculation with all the electrons."}, "notes": ["A Bader charge is not an oxidation state: in a salt it's usually smaller, and in an alloy it also counts how the atoms share the space.", "Our own script averages the atoms' charges, and gives any maximum of the density on a bond between two like atoms of a non-metal or metalloid to those atoms."], "caution": "The crystal's structure or ground state is in some doubt; see the notes after the results.", "structure": {"cell": {"a": 7.248, "b": 12.422, "c": 7.729, "beta": 108.89}, "sites": [["Ba", "4i", 0.0616, 0, 0.7952], ["Ba", "8j", 0.1486, 0.2943, 0.7689], ["Ge", "4i", 0.3669, 0, 0.5761], ["N", "4g", 0, 0.1686, 0]], "relaxed_in": "r²SCAN+rVV10", "starting_structure": "a calculated one from the Alexandria database"}, "values": {"mean_charges_e": {"Ba": 1.16, "Ge": -1.65, "N": -1.84}, "mean_basin_volumes_Å3": {"Ba": 31.5, "Ge": 49.4, "N": 20.8}}, "ground_state": {"method": "r²SCAN+rVV10", "program": "our DFT code", "energy_above_hull_meV_per_atom": 72, "magnetic_order": "none"}, "notes_on_the_results": {"notes": ["The remaining notes are on the crystal's structure and ground state.", "In r²SCAN+rVV10, a gap as narrow as this crystal's is often half the real one, or less."]}, "run_times": {"this_property": ["Our DFT code, r²SCAN+rVV10 single point with Bader charges (10 atoms, 135 k-points): 13 s on 16 vCPUs (AMD EPYC)."]}}